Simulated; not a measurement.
{"formula": "ScCoIrAl", "space_group": "F-43m", "property": "magnetic ground state among collinear orders", "method": {"name": "r²SCAN", "program": "dft", "known_error": "On metals of V to Ni other than oxides and halides in our tests, it told rightly whether a magnet has a net moment or is an antiferromagnet in 82 of 96, made strong magnets' net moments 14% too large on average, and gave moments to 13 of 22 that have no magnetic order. Its competing phases and elements may have used any of our builds. Put on one zero, their energies agreed within 0.13 meV per atom in nine of ten, but about one magnetic run in fifty ended in another state."}, "notes": ["The moments are spins alone, and a site's is that within a sphere whose radius is about 0.4 of its atom's shortest bond.", "The values with spin–orbit coupling rest on a further run, with no atom moved and the spins started along c. All the others leave it out.", "r²SCAN puts the magnetic metals Cr, Fe and Co too low in energy beside many of their compounds, so one that has been made can seem unstable, most of all where that element is among its competing phases.", "Plain r²SCAN's moments in the antiferromagnetic metals that we tested were about right where the measured ones are large, but 1 to 2 μB too high where those are about 2 μB or less. Plain r²SCAN also gives moments, small or large, to many metals that have no magnetic order."], "caution": "Some of these results are doubtful; see the notes after them.", "values": {"magnetic_order": "antiferromagnetic", "kind_of_order_is_decided_in_this_method": true, "net_moment_μB_per_formula_unit": 0.0, "site_moments_μB": {"Sc": [0.03, -0.03], "Co": [1.04, -1.04]}, "with_spin_orbit": {"sizes_of_spin_moments_μB": {"Co": 1.04}}, "without_it_on_the_same_k_points": {"sizes_of_spin_moments_μB": {"Co": 1.04}}, "list_of_orders": [{"order": "spins opposed in 2/3 of the Co–Co pairs at 4.31 Å and 1/3 at 6.10 Å", "energy_meV_per_magnetic_atom": -26}, {"order": "the ground state's order (spins opposed in half of the Co–Co pairs at 4.31 Å and all at 6.10 Å)", "energy_meV_per_magnetic_atom": -26}, {"order": "spins opposed in 2/3 of the Co–Co pairs at 4.31 Å and none at 6.10 Å (0.8 μB on Co)", "energy_meV_per_magnetic_atom": -21}, {"order": "spins opposed in 7/12 of the Co–Co pairs at 4.31 Å and half at 6.10 Å", "energy_meV_per_magnetic_atom": -19.9}, {"order": "parallel spins on Co (0.6 μB on Co)", "energy_meV_per_magnetic_atom": 0}]}, "structure": {"cell": {"a": 6.114}, "sites": [["Sc", "4a", 0, 0, 0], ["Co", "4c", 0.25, 0.25, 0.25], ["Ir", "4d", 0.75, 0.75, 0.75], ["Al", "4b", 0.5, 0.5, 0.5]], "relaxed_in": "r²SCAN", "starting_structure": "a calculated one from the Open Quantum Materials Database"}, "ground_state": {"method": "r²SCAN", "program": "dft", "energy_above_hull_meV_per_atom": 51}, "notes_on_the_results": {"notes": ["By their coarse meshes of k-points, the list's energies can be several meV off.", "Spins are opposed in half of the Co–Co pairs at 4.32 Å and in all at 6.11 Å. The spins form alternating (111) layers, 3.5 Å apart.", "This is the lowest state found from six collinear starts. The list's distances and energies, per Co, are from rougher runs with fewer k-points, on the structure relaxed from parallel spins. With the two compared states relaxed and with the full k-points, this state lies 31 meV per Co below the state whose large Co spins are parallel. The order that is lowest in the list has no final run to set against this one, so the pattern of the opposed spins is in doubt. The list leaves out the state without moments, which lies at +9.2.", "In its magnetic order, a distortion strains the crystal by up to 0.2%, which is averaged out in the structure that is given."]}}